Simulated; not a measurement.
{"material": "amorphous SiO₂/largely crystalline HfO₂ with an oxide layer of 75% Ta and 25% Y", "family": "dipole layers between amorphous silica and largely crystalline hafnia", "design": {"dopant": "Ta", "codopant": "Y", "share": 25}, "added_cations_1e14_per_cm2": {"Ta": 5.44, "Y": 1.81}, "method": "Learned potentials made this structure. NEP89 quenched the two films, and PET-MAD relaxed them, and then, with every mass set to 25 u, melted the middle of the stack at 5000 K, held it at 3200 K for 4.5 ps, cooled it to 1400 K in 9 ps and then to 100 K, and relaxed it. r²SCAN at 500 eV (PAW, Γ point, dipole correction) then relaxed it for up to 12 steps, towards 0.12 eV/Å. Atoms tagged 0 stayed where the potentials put them, and those tagged 2 moved as one body. The undoped stacks' and crystalline oxides' values were calculated beforehand in the DFT code, with the same PAW files. A threshold shift is the vacuum step of a blank, which is the same stack with a layer of HfO₂, less this stack's.", "check_against_measurements": "This method missed its check: for six elements, differences between mean shifts were 0.32 V off, where 0.25 was allowed and predicting no change gives 0.44. That supports a large change's direction, and not its size. The other quantities are unchecked. Measured with Y alone, in other stacks: −0.14 V for 0.1 nm of its oxide, and −0.22 V for 0.7 nm (Zheng et al., IEEE Transactions on Electron Devices, 2022).", "limits": "There is no silicon channel, gate metal or fixed charge, and the layer was put at the interface by hand. The potentials have no explicit long-range electrostatics. PET-MAD's energies favour large dipoles more than r²SCAN's do, so it probably exaggerates differences between layers. The slab's free faces can set its gap. The melt's height is fixed by an assumed volume for each oxide, which the added thickness mostly repeats.", "note": "This is one small glass. Its step scatters from glass to glass by 0.6 to 1.2 V, depending on the layer, so only the mean of many is a prediction. A state's shares are as the DFT code divides it among the atoms, and another division would give other shares.", "zero_of_the_shifts": "The blank only adds HfO₂ to HfO₂, which should shift nothing, yet its vacuum step lies 0.26 ± 0.05 V from that of the stack with no layer, for an unknown cause. So the zero of these shifts is unsure by about that much, and those from the blank were mostly more negative than the measured ones. This layer's mean shift is negative from the blank and positive from the stack with no layer, so the calculation doesn't show which way it moves a threshold.", "threshold_shift_of_all_cells_V": {"mean": -0.207, "standard_error": 0.069, "cells": 126, "mean_from_the_stack_with_no_layer": 0.056}, "left_out_of_the_mean_because": "the gap was under 0.2 eV", "r2SCAN": {"vacuum_step_hafnia_less_silica_eV": -3.962, "slab_gap_eV": 0.033, "highest_filled_state_shares": {"O": 0.96, "Si": 0.04, "Hf": 0.0, "Y": 0.0, "Ta": 0.0}, "lowest_empty_state_shares": {"O": 0.35, "Si": 0.01, "Hf": 0.12, "Y": 0.0, "Ta": 0.52}, "threshold_shift_V": 2.54, "largest_force_left_eV_per_angstrom": 0.185, "dopants": {"Ta": {"effective_coordination_number": 4.99, "oxygen_bond_angstrom": 1.943, "share_of_its_oxygens_on_Si": 0.35, "share_of_its_oxygens_on_Hf": 0.38}, "Y": {"effective_coordination_number": 6.98, "oxygen_bond_angstrom": 2.317, "share_of_its_oxygens_on_Si": 0.33, "share_of_its_oxygens_on_Hf": 0.33}}, "Si_O_Si_bridges": 43, "oxygens_on_one_Si": 10, "O_O_bonds": 0}, "structure_from_the_learned_potentials": {"cell_angstrom": [10.5, 10.5, 29.0], "elements": "O O Si O O O O O O Si Si O Si Si Si O O O Si O O O Si O O O Si Si O O Si O O O Si O Si O O Si O O O O O Si O Si O Si Si O O Si Si Si O O O O O Si O O O O Si Si O O O O Hf Hf O Hf O O Hf O Hf O O Hf Hf O Hf O Hf O O O O O O Hf O O O O O Hf O Hf O O Hf Hf O O Hf O O O O O O O O O Hf O O O O Hf O O Hf Hf Hf O O Hf O Hf Hf O O O O O Hf O O O Y O O Y O Ta Ta O O O Ta O O O Ta Ta O O O O O O O Ta", "tags": "10000100011111010100010000011110100100011101110110011100100100010010101011121212111122212122221111112211112121212221212212112212111122222222112211111111111111111111111111", "positions_angstrom": [[5.31, 4.551, 9.988], [2.27, 1.735, 8.204], [4.449, 5.534, 6.006], [8.019, 7.15, 5.014], [8.524, 3.012, 6.238], [0.827, 3.826, 10.418], [5.318, 6.712, 5.266], [0.569, 9.319, 8.454], [6.514, 10.289, 7.504], [2.82, 0.742, 9.348], [3.618, 9.117, 13.307], [5.93, 8.757, 9.738], [7.378, 1.167, 13.98], [1.776, 0.828, 12.099], [6.81, 8.898, 8.322], [4.508, 6.79, 15.009], [5.598, 1.404, 5.641], [8.328, 9.046, 8.937], [6.651, 0.181, 5.906], [6.735, 7.722, 7.212], [9.37, 0.597, 7.658], [2.202, 2.381, 12.208], [8.494, 4.187, 7.351], [1.124, 5.967, 8.129], [9.398, 8.479, 6.705], [2.342, 7.92, 6.983], [1.857, 1.486, 6.616], [9.87, 3.337, 9.931], [4.168, 1.37, 9.944], [5.727, 0.178, 11.656], [8.131, 2.265, 11.052], [7.057, 4.287, 8.051], [7.449, 7.304, 13.955], [2.818, 5.676, 5.912], [5.484, 4.293, 8.396], [5.956, 1.773, 14.459], [4.62, 2.615, 6.139], [8.17, 0.663, 5.469], [8.886, 5.684, 6.935], [5.997, 9.108, 11.338], [0.872, 2.741, 14.888], [4.79, 8.476, 12.321], [1.88, 10.378, 6.384], [3.191, 4.663, 11.49], [9.022, 4.491, 14.32], [4.848, 4.366, 11.523], [4.791, 5.529, 7.602], [1.79, 3.833, 11.692], [5.112, 2.806, 11.901], [1.972, 9.331, 7.618], [1.638, 6.504, 6.663], [9.54, 1.758, 10.371], [8.691, 1.661, 14.897], [8.102, 8.68, 13.413], [9.27, 1.555, 6.334], [6.573, 7.714, 5.592], [3.007, 10.47, 12.695], [0.367, 1.914, 6.057], [4.869, 4.063, 5.407], [6.821, 1.94, 10.147], [4.868, 2.918, 7.74], [9.285, 6.987, 6.052], [3.149, 9.836, 8.61], [8.599, 3.85, 10.894], [9.59, 3.572, 8.379], [6.321, 9.27, 5.119], [5.427, 1.566, 10.898], [9.541, 9.507, 7.961], [1.715, 0.503, 10.522], [3.066, 2.214, 5.819], [1.182, 4.657, 12.948], [0.346, 6.641, 5.661], [4.898, 4.458, 19.751], [8.535, 4.219, 19.907], [8.673, 2.804, 18.338], [3.235, 0.674, 22.449], [6.754, 0.337, 20.387], [8.484, 9.766, 21.97], [4.912, 9.695, 19.833], [6.733, 7.361, 23.983], [10.229, 1.573, 18.689], [3.347, 8.364, 20.089], [10.234, 3.028, 20.24], [6.88, 1.616, 18.639], [10.234, 5.922, 22.46], [3.23, 4.548, 23.934], [8.488, 3.257, 23.556], [4.925, 6.088, 18.453], [4.986, 8.509, 23.554], [4.472, 3.373, 17.78], [1.486, 7.038, 22.168], [4.983, 1.793, 22.163], [4.985, 7.04, 22.165], [3.232, 9.798, 23.917], [10.405, 1.097, 16.78], [8.334, 9.458, 19.887], [10.29, 4.794, 16.593], [1.313, 10.01, 15.297], [6.607, 3.206, 19.838], [8.42, 0.273, 18.433], [10.233, 7.36, 23.983], [3.235, 5.921, 22.46], [3.201, 0.476, 20.316], [1.486, 4.223, 19.861], [1.431, 2.678, 18.426], [10.312, 0.063, 20.166], [6.734, 5.924, 22.457], [3.277, 1.819, 18.507], [10.238, 2.108, 23.977], [1.204, 6.257, 14.811], [8.485, 8.512, 23.555], [1.653, 5.542, 18.263], [8.49, 4.516, 21.977], [1.489, 1.792, 22.158], [1.48, 9.764, 21.97], [6.79, 5.664, 20.295], [6.737, 9.804, 23.926], [1.075, 7.912, 18.95], [4.99, 9.765, 21.971], [10.239, 4.55, 23.934], [1.666, 9.546, 19.878], [3.235, 2.104, 23.983], [6.498, 8.458, 19.641], [10.207, 5.579, 20.129], [4.98, 4.514, 21.978], [4.984, 3.257, 23.558], [8.804, 7.782, 18.908], [6.735, 4.551, 23.928], [3.056, 7.025, 18.555], [6.907, 6.811, 18.538], [10.264, 6.469, 18.074], [3.177, 5.698, 20.292], [8.483, 7.041, 22.166], [10.236, 0.673, 22.45], [6.734, 2.111, 23.979], [1.485, 8.508, 23.555], [6.734, 0.675, 22.452], [3.237, 7.358, 23.986], [10.234, 9.802, 23.925], [8.486, 1.792, 22.164], [4.107, 9.52, 14.834], [3.324, 3.181, 20.066], [1.487, 3.257, 23.556], [1.485, 4.513, 21.975], [4.277, 8.867, 17.799], [7.503, 8.745, 11.889], [8.206, 3.723, 16.315], [5.065, 0.736, 18.555], [6.618, 2.274, 16.82], [3.199, 5.804, 13.598], [7.519, 10.046, 14.105], [6.219, 6.264, 14.946], [0.742, 8.122, 14.995], [6.292, 4.442, 15.505], [2.413, 8.024, 13.516], [7.839, 1.725, 12.534], [0.258, 4.572, 14.756], [2.293, 8.018, 16.499], [3.653, 1.291, 16.384], [6.817, 6.977, 16.55], [4.878, 2.778, 15.807], [3.188, 9.712, 16.491], [9.724, 8.571, 13.804], [8.341, 5.349, 18.169], [2.086, 0.013, 18.096], [10.155, 7.68, 16.416], [5.271, 5.359, 12.724], [0.454, 0.661, 13.038], [3.741, 3.881, 14.896], [0.068, 1.091, 14.931]]}, "structure_after_r2SCAN": {"cell_angstrom": [10.5, 10.5, 29.0], "elements": "O O Si O O O O O O Si Si O Si Si Si O O O Si O O O Si O O O Si Si O O Si O O O Si O Si O O Si O O O O O Si O Si O Si Si O O Si Si Si O O O O O Si O O O O Si Si O O O O Hf Hf O Hf O O Hf O Hf O O Hf Hf O Hf O Hf O O O O O O Hf O O O O O Hf O Hf O O Hf Hf O O Hf O O O O O O O O O Hf O O O O Hf O O Hf Hf Hf O O Hf O Hf Hf O O O O O Hf O O O Y O O Y O Ta Ta O O O Ta O O O Ta Ta O O O O O O O Ta", "tags": "10000100011111010100010000011110100100011101110110011100100100010010101011121212111122212122221111112211112121212221212212112212111122222222112211111111111111111111111111", "positions_angstrom": [[5.333, 4.509, 9.996], [2.27, 1.735, 8.204], [4.449, 5.534, 6.006], [8.019, 7.15, 5.014], [8.524, 3.012, 6.238], [0.897, 3.635, 10.358], [5.318, 6.712, 5.266], [0.569, 9.319, 8.454], [6.514, 10.289, 7.504], [2.818, 0.736, 9.325], [3.629, 8.948, 13.176], [5.902, 8.707, 9.694], [7.4, 1.024, 13.909], [1.776, 0.704, 12.044], [6.81, 8.898, 8.322], [4.593, 6.539, 14.957], [5.598, 1.404, 5.641], [8.322, 9.059, 8.946], [6.651, 0.181, 5.906], [6.735, 7.722, 7.212], [9.37, 0.597, 7.658], [2.221, 2.248, 12.251], [8.494, 4.187, 7.351], [1.124, 5.967, 8.129], [9.398, 8.479, 6.705], [2.342, 7.92, 6.983], [1.857, 1.486, 6.616], [9.899, 3.243, 9.893], [4.142, 1.367, 9.986], [5.73, 0.087, 11.63], [8.161, 2.157, 10.995], [7.057, 4.287, 8.051], [7.402, 7.24, 13.89], [2.818, 5.676, 5.912], [5.484, 4.293, 8.396], [5.908, 1.433, 14.367], [4.62, 2.615, 6.139], [8.17, 0.663, 5.469], [8.886, 5.684, 6.935], [6.009, 9.026, 11.278], [0.753, 2.609, 14.778], [4.814, 8.334, 12.214], [1.88, 10.378, 6.384], [3.238, 4.512, 11.535], [8.915, 4.484, 14.172], [4.886, 4.253, 11.499], [4.791, 5.529, 7.602], [1.82, 3.673, 11.65], [5.191, 2.725, 11.918], [1.972, 9.331, 7.618], [1.638, 6.504, 6.663], [9.546, 1.653, 10.286], [8.647, 1.624, 14.848], [8.144, 8.544, 13.31], [9.27, 1.555, 6.334], [6.573, 7.714, 5.592], [2.986, 10.295, 12.596], [0.367, 1.914, 6.057], [4.869, 4.063, 5.407], [6.828, 1.862, 10.109], [4.868, 2.918, 7.74], [9.285, 6.987, 6.052], [3.149, 9.836, 8.61], [8.658, 3.737, 10.914], [9.59, 3.572, 8.379], [6.321, 9.27, 5.119], [5.45, 1.486, 10.88], [9.541, 9.507, 7.961], [1.685, 0.484, 10.469], [3.066, 2.214, 5.819], [1.139, 4.536, 12.84], [0.346, 6.641, 5.661], [4.898, 4.262, 19.514], [8.58, 3.974, 19.726], [8.703, 2.613, 18.111], [3.263, 0.443, 22.232], [6.774, 0.134, 20.173], [8.512, 9.535, 21.753], [4.933, 9.498, 19.577], [6.761, 7.13, 23.766], [10.241, 1.374, 18.475], [3.374, 8.169, 19.864], [10.267, 2.812, 20.049], [6.907, 1.44, 18.402], [10.262, 5.691, 22.243], [3.258, 4.317, 23.717], [8.516, 3.026, 23.34], [4.943, 5.912, 18.24], [5.014, 8.278, 23.337], [4.427, 3.225, 17.575], [1.514, 6.807, 21.951], [5.011, 1.562, 21.946], [5.013, 6.809, 21.948], [3.26, 9.567, 23.7], [10.442, 0.774, 16.623], [8.338, 9.265, 19.647], [10.245, 4.672, 16.436], [1.36, 9.822, 15.139], [6.635, 3.012, 19.631], [8.426, 0.078, 18.207], [10.261, 7.129, 23.766], [3.263, 5.69, 22.243], [3.231, 0.274, 20.116], [1.524, 4.034, 19.639], [1.437, 2.488, 18.214], [10.325, -0.136, 19.963], [6.762, 5.693, 22.24], [3.28, 1.629, 18.298], [10.266, 1.876, 23.76], [1.199, 6.078, 14.724], [8.513, 8.281, 23.338], [1.689, 5.349, 18.051], [8.518, 4.285, 21.76], [1.517, 1.561, 21.941], [1.508, 9.533, 21.753], [6.79, 5.484, 20.07], [6.765, 9.573, 23.709], [1.098, 7.703, 18.786], [5.018, 9.534, 21.754], [10.267, 4.319, 23.718], [1.688, 9.345, 19.67], [3.263, 1.873, 23.766], [6.516, 8.289, 19.286], [10.268, 5.372, 19.976], [5.008, 4.283, 21.761], [5.012, 3.026, 23.342], [8.814, 7.585, 18.704], [6.763, 4.32, 23.711], [3.091, 6.866, 18.292], [6.94, 6.564, 18.287], [10.302, 6.301, 17.904], [3.204, 5.485, 20.084], [8.511, 6.81, 21.949], [10.264, 0.442, 22.233], [6.762, 1.879, 23.762], [1.513, 8.277, 23.338], [6.762, 0.444, 22.235], [3.265, 7.127, 23.769], [10.262, 9.571, 23.708], [8.514, 1.561, 21.947], [4.168, 9.325, 14.683], [3.346, 2.972, 19.87], [1.515, 3.026, 23.339], [1.513, 4.282, 21.758], [4.304, 8.697, 17.598], [7.517, 8.66, 11.812], [8.063, 3.839, 16.209], [5.086, 0.579, 18.348], [6.571, 2.254, 16.68], [3.13, 5.652, 13.586], [7.706, 9.926, 14.061], [6.207, 5.908, 14.515], [0.758, 7.963, 14.863], [6.222, 4.039, 14.968], [2.448, 7.836, 13.414], [7.865, 1.588, 12.471], [0.158, 4.443, 14.595], [2.321, 7.809, 16.356], [3.634, 1.094, 16.198], [7.003, 6.124, 16.299], [4.855, 2.607, 15.584], [3.186, 9.56, 16.283], [9.766, 8.358, 13.65], [8.442, 5.155, 18.106], [2.099, -0.181, 17.927], [10.163, 7.549, 16.287], [5.353, 5.281, 12.681], [0.426, 0.501, 12.942], [3.634, 3.696, 14.749], [-0.017, 0.945, 14.789]]}, "run_times": ["melt and quench of 2 cells with the learned potential PET-MAD, 64 runs (170 atoms): 2,291 to 6,774 s each on 4 vCPUs (AMD EPYC, Intel Xeon).", "r²SCAN relaxation, 128 runs (170 atoms): 118 to 1,296 s each on 16 vCPUs (AMD EPYC, Intel Xeon).", "HSE06 single point, 4 runs (170 atoms): 442 to 1,157 s each on 16 vCPUs (AMD EPYC)."]}